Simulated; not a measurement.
{"formula": "SiC", "space_group": "P6_3mc", "property": "a dopant's or impurity's charge states, levels and formation energy", "of": {"defect": "Ni on C's site", "site": ["C", "2a", 0, 0, 0.1874]}, "series": ["Guests on C's site in SiC (P6_3mc)", "Ni on C's site in different crystals"], "results": {"r²SCAN": {"method": {"name": "r²SCAN supercell at one k-point, searched from several starting structures in PBEsol, corrected for its size, and set against HSE06's band edges, with the energies of the states that are stable or nearly so from a larger supercell of 184 atoms", "program": "VASP 6.6.1 for the supercells and the alignment of the band edges, and our DFT code for the host's permittivities, gap in HSE06 and competing phases, with our own scripts for the search, the relaxations and the size correction", "known_error": "As it's run here, against 45 measured levels of 3d metals on a site (19 in Si or Ge), this method was 0.21 eV off on average, or 17% of the gap (101% at worst), and mostly too high, where guessing mid-gap is 24% off. Any that it didn't find in the gap (8) count as at its edge. That missed our pass mark, since it often mistook the change from one guest to another. As it's run here, 30 levels of 3d metals were 0.19 eV from measured ones on average, or 22% of their mean depth, and mostly too high. Any that it didn't find in the gap (1) count as at its edge. The tests of the method as it's run here weren't blind: the calculation, and our rules for which values count, were refined after results on those cases had been seen, though nothing was fitted to them. With earlier builds and no larger supercell, a blind test passed our mark on 28 levels of Ti to Cu, nearly all in tetrahedral semiconductors, whose depths were 0.18 eV from measured ones on average (21% of the mean depth), though both in gaps of over 3.5 eV were 0.8 eV too high. Formation energies were checked only for 8 interstitial 3d metals in Si, and were 0.43 eV (16%) from measured ones on average, and mostly too low.", "formation_energies": "They are VASP's, all shifted by under 0.01 eV, which is our DFT code's difference from it on single points at a charge of +1, each with its own elements. That is because VASP's PAW files here are lighter."}, "values": {"host_band_gap_in_HSE06_eV": 3.14, "stable_charges": [2, 1, 0, -1], "transition_levels": [{"charges": "+2/+1", "above_valence_band_eV": 1.52, "below_conduction_band_eV": 1.62}, {"charges": "+1/0", "above_valence_band_eV": 2.04, "below_conduction_band_eV": 1.1}, {"charges": "0/-1", "above_valence_band_eV": 2.8, "below_conduction_band_eV": 0.34}], "formation_energy_with_fermi_level_at_valence_band_top_eV": {"+2": 2.0, "+1": 3.52, "0": 5.56, "-1": 8.36, "-2": 11.59}, "formation_energy_with_fermi_level_in_mid_gap_eV": 5.09, "growth_for_these_energies": {"favours_the_defect": "most", "chemical_potentials_from_elements_at_0_K_eV": {"Ni": -0.63, "C": -0.28}, "in_equilibrium_with": ["solid NiSi from the Materials Project"]}, "unpaired_electrons": {"+2": 0, "+1": 1, "0": null, "-1": null}, "capture_of_a_carrier": {"charge_before": 2, "captures": "electron", "zero_phonon_line_eV": 1.62, "relaxation_energy_eV": 0.68, "mean_phonon_energy_meV": 46, "huang_rhys_factor": null, "classical_barrier_to_nonradiative_capture_eV": 0.32, "emission_peak_if_radiative_eV": 0.94, "emission_width_at_300_K_eV": 0.49}}, "bader_charges": {"method": "Bader's partition of r²SCAN's density in our DFT code, on VASP's structures and spins, in units of e. They are usually much smaller than formal charges.", "by_the_cell's_charge": {"+2": {"guest": -0.84, "atom_that_it_replaces": -2.89, "nearest_neighbours": [{"element": "Si", "count": 3, "mean_charge": 2.61, "in_the_perfect_crystal": 2.89}, {"element": "C", "count": 3, "mean_charge": -2.78, "in_the_perfect_crystal": -2.89}]}, "+1": {"guest": -1.59, "atom_that_it_replaces": -2.89, "nearest_neighbours": [{"element": "Si", "count": 4, "mean_charge": 2.62, "in_the_perfect_crystal": 2.89}]}, "0": {"guest": -1.88, "atom_that_it_replaces": -2.89, "nearest_neighbours": [{"element": "Si", "count": 4, "mean_charge": 2.57, "in_the_perfect_crystal": 2.89}]}, "−1": {"guest": -2.22, "atom_that_it_replaces": -2.89, "nearest_neighbours": [{"element": "Si", "count": 4, "mean_charge": 2.54, "in_the_perfect_crystal": 2.89}]}}}, "second_code": {"method": "Our DFT code repeated the stable states in r²SCAN as single points on VASP's structures and spins, with its own PAW files and its own energies of the elements. It then searched each for a lower electronic state, with the spin free and the atoms held. The structures, the band edges, any change in a larger supercell and any hydrogen-like estimate are taken from the first calculation, so those aren't checked.", "levels_above_valence_band": {"(+2/+1)": {"VASP_eV": 1.52, "dft_eV": 1.56, "difference_as_percent_of_the_gap": 1.2}, "(+1/0)": {"VASP_eV": 2.04, "dft_eV": 2.03, "difference_as_percent_of_the_gap": -0.2}, "(0/−1)": {"VASP_eV": 2.8, "dft_eV": 2.79, "difference_as_percent_of_the_gap": -0.5}}, "formation_energy_from_the_elements_in_mid_gap": {"VASP_eV": 4.73, "dft_eV": 4.73, "difference_as_percent": -0.1}, "search_by_charge": {"+2": "It found no state more than 0.05 eV lower.", "+1": "It found no state more than 0.05 eV lower.", "0": "It found no state more than 0.05 eV lower.", "−1": "It found no state more than 0.05 eV lower."}}, "g0w0": {"method": "Our DFT code ran G₀W₀ from r²SCAN, without spin–orbit coupling, on the host's own cell, with a k-mesh of 6×6×2, and on the defect's closed shells, with the supercell's 96 sites and one k-point. A closed shell's quasiparticle gives the level with the atoms held, and our own code corrects that for the cell's size, taking its charge as a point. VASP's energy of the relaxation that follows is added where an electron leaves, and subtracted where one arrives. A level that takes several electrons at once is the mean of its steps. These levels weren't converged in the cell's size or checked against measurements, and a d or f level can depend strongly on the functional from which G₀W₀ starts.", "host's_gap_eV": 3.47, "levels": {"(+2/+1)": {"r²SCAN's_level_as_percent_of_HSE06's_gap": 48, "G₀W₀'s_level_above_its_valence_band_eV": 1.6, "as_percent_of_its_gap": 46, "steps": [{"from_charge": 2, "to_charge": 1, "G₀W₀'s_level_with_the_atoms_held_eV": 2.29, "r²SCAN's_relaxation_energy_eV": 0.68, "change_in_a_larger_supercell_eV": -0.01}]}, "(+1/0)": {"r²SCAN's_level_as_percent_of_HSE06's_gap": 65, "G₀W₀'s_level_above_its_valence_band_eV": 2.09, "as_percent_of_its_gap": 60, "steps": [{"from_charge": 0, "to_charge": 1, "G₀W₀'s_level_with_the_atoms_held_eV": 1.65, "r²SCAN's_relaxation_energy_eV": 0.41, "change_in_a_larger_supercell_eV": 0.04}]}, "(0/−1)": {"r²SCAN's_level_as_percent_of_HSE06's_gap": 89, "G₀W₀'s_level_above_its_valence_band_eV": 2.87, "as_percent_of_its_gap": 83, "steps": [{"from_charge": 0, "to_charge": -1, "G₀W₀'s_level_with_the_atoms_held_eV": 3.3, "r²SCAN's_relaxation_energy_eV": 0.45, "change_in_a_larger_supercell_eV": 0.02}]}}}}, "HSE06": {"method": {"name": "HSE06 supercell at one k-point, with the atoms relaxed from where r²SCAN left them after a search in PBEsol, and corrected for its size, with r²SCAN's changes of energy in a larger supercell of 184 atoms", "program": "Our DFT code, after the semilocal runs in VASP 6.6.1, with our own scripts for the search, the relaxations and the size correction", "known_error": "As it's run here, against 45 measured levels of 3d metals on a site (19 in Si or Ge), this method was 0.18 eV off on average, or 16% of the gap (101% at worst), where guessing mid-gap is 24% off. Any that it didn't find in the gap (7) count as at its edge. That missed our pass mark, since it often mistook the change from one guest to another. As it's run here, 30 levels of 3d metals were 0.18 eV from measured ones on average, or 21% of their mean depth. Any that it didn't find in the gap (5) count as at its edge. The tests of the method as it's run here weren't blind: the calculation, and our rules for which values count, were refined after results on those cases had been seen, though nothing was fitted to them."}, "values": {"host_band_gap_eV": 3.14, "stable_charges": [2, 1, 0, -1, -2], "transition_levels": [{"charges": "+2/+1", "above_valence_band_eV": 1.66, "below_conduction_band_eV": 1.48}, {"charges": "+1/0", "above_valence_band_eV": 1.9, "below_conduction_band_eV": 1.24}, {"charges": "0/-1", "above_valence_band_eV": 2.73, "below_conduction_band_eV": 0.41}, {"charges": "-1/-2", "above_valence_band_eV": 3.12, "below_conduction_band_eV": 0.02}], "capture_of_a_carrier": {"charge_before": 1, "captures": "hole", "zero_phonon_line_eV": 1.66, "relaxation_energy_eV": 0.75, "mean_phonon_energy_meV": null, "huang_rhys_factor": null, "classical_barrier_to_nonradiative_capture_eV": null, "emission_peak_if_radiative_eV": 0.91, "emission_width_at_300_K_eV": null}}}, "DD-RSH-CAM": {"method": {"name": "DD-RSH-CAM supercell at one k-point, with the atoms relaxed from where r²SCAN left them after a search in PBEsol, and corrected for its size, with r²SCAN's changes of energy in a larger supercell of 184 atoms", "program": "Our DFT code, after the semilocal runs in VASP 6.6.1, with our own scripts for the search, the relaxations and the size correction", "known_error": "As it's run here, against 42 measured levels of 3d metals on a site (19 in Si or Ge), this method was 0.23 eV off on average, or 19% of the gap (89% at worst), where guessing mid-gap is 24% off. Any that it didn't find in the gap (7) count as at its edge. That missed our pass mark, since it often mistook the change from one guest to another. It gave no value for 3 more. As it's run here, 27 levels of 3d metals were 0.44 eV from measured ones on average, or 51% of their mean depth. We count that as a miss. Any that it didn't find in the gap (7) count as at its edge. It gave no value for 3 more, which may be the harder ones. The tests of the method as it's run here weren't blind: the calculation, and our rules for which values count, were refined after results on those cases had been seen, though nothing was fitted to them."}, "values": {"host_band_gap_eV": 3.34, "stable_charges": [2, 1, 0, -1, -2], "transition_levels": [{"charges": "+2/+1", "above_valence_band_eV": 1.73, "below_conduction_band_eV": 1.61}, {"charges": "+1/0", "above_valence_band_eV": 2.1, "below_conduction_band_eV": 1.24}, {"charges": "0/-1", "above_valence_band_eV": 2.89, "below_conduction_band_eV": 0.45}, {"charges": "-1/-2", "above_valence_band_eV": 3.28, "below_conduction_band_eV": 0.06}], "capture_of_a_carrier": {"charge_before": 1, "captures": "hole", "zero_phonon_line_eV": 1.73, "relaxation_energy_eV": 0.66, "mean_phonon_energy_meV": null, "huang_rhys_factor": null, "classical_barrier_to_nonradiative_capture_eV": null, "emission_peak_if_radiative_eV": 1.07, "emission_width_at_300_K_eV": null}}}}, "agreement": "The functionals r²SCAN, HSE06 and DD-RSH-CAM agree that this defect can turn positive (a donor level) or negative (an acceptor level), but not on its charges: in r²SCAN it is stable at a charge of +2, +1, 0 and −1; in HSE06 and DD-RSH-CAM at +2, +1, 0, −1 and −2. A level counts here however deep it is, and needn't dope the crystal. Of the levels that can be compared, (+2/+1) differs most: r²SCAN, HSE06 and DD-RSH-CAM put it 48%, 53% and 52% of the way up their gaps, and differ by 5% of the gap. These results aren't independent: the hybrids start from r²SCAN's structures and spins, or from each other's, and try no other charge, and r²SCAN takes HSE06's band edges.", "formation_energy_from_the_elements_in_mid_gap": {"about": "The guest comes from its element at 0 K, and any atom that it replaces returns to its own, so no compound limits their chemical potentials. The Fermi level is in the middle of HSE06's gap, and each method has its own lowest charge there. The elements have r²SCAN's structures and magnetic orders in each method, but for weak moments and moves worth under 0.05 eV, and any change that r²SCAN found in a larger supercell is added in each. Unless it's noted otherwise, the r²SCAN and rev-vdW-DF2 values are VASP's, shifted by our DFT code's difference from it on single points in r²SCAN. The HSE06 value comes from the same code and supercells as its levels, with no dispersion forces. The rev-vdW-DF2 value comes from single points in VASP on r²SCAN's structures and spins, at each charge within 0.5 eV of the lowest in r²SCAN. HSE06's and rev-vdW-DF2's formation energies haven't been checked against measurements. The charge in mid-gap is +1 in r²SCAN, +2 in HSE06, +1 in rev-vdW-DF2. HSE06's value rests on elemental Ni, and a hybrid is poorly suited to a magnetic metal.", "r²SCAN": {"program": "VASP, shifted towards our DFT code", "charge": 1, "energy_eV": 4.73}, "HSE06": {"program": "our DFT code", "charge": 2, "energy_eV": 4.7, "by_charge_with_fermi_level_at_valence_band_top_eV": {"+2": 1.56, "+1": 3.23, "0": 5.12, "−1": 7.85, "−2": 10.97}}, "rev-vdW-DF2": {"program": "VASP, shifted towards our DFT code", "charge": 1, "energy_eV": 4.58}, "agreement": {"on_the_sign": "they agree", "spread_eV": 0.15, "spread_as_percent_of_the_mean_size": 3}}, "explaining_quantities": {"about": "These are for the first supercell, and the charges that came out stable, except those whose energy is only an estimate. Each functional relaxes from the last one's structure, and stops once it's predicted to gain under 8 meV more (16 in r²SCAN, after its first step), so distances may be a few hundredths of an Å off its own minimum, or still the last one's. One k-point can split bonds that should be equal, by as much as 6% for a soft centre in a narrow gap, and so a splitting of that size doesn't show a real distortion. A guest's move off its site may be false too. Orbitals are Kohn–Sham ones at the supercell's one k-point, which misses the band edges, and count from that functional's own valence-band top with no correction for the cell's charge, so they aren't transition levels. The nearest atoms needn't all be bonded.", "host_band_edges_on_r²SCAN's_structure_with_the_mean_potentials_aligned": {"r²SCAN": {"valence_band_top_eV": 0.0, "conduction_band_bottom_eV": 2.61}, "HSE06": {"valence_band_top_eV": -0.48, "conduction_band_bottom_eV": 2.66}}, "host_static_permittivity_in_r²SCAN_principal_values": [9.8, 9.8, 10.4], "r²SCAN": {"moments_and_shares": "within VASP's atomic spheres", "nearest_atoms_of_the_replaced_atom_Å": {"Si": [1.89, 1.89, 1.89, 1.89]}, "by_charge": {"+2": {"nearest_atoms_Å": {"Si": [2.11, 2.11, 2.12, 2.61, 2.61, 2.61], "C": [2.15, 2.15, 2.16]}, "guest_off_its_site_Å": 1.31, "largest_move_of_a_host_atom_Å": 0.23, "the_cell's_moment_μB": 0, "highest_filled_orbital": {"eV": -0.28, "percent_on_the_guest": 7}, "lowest_empty_orbital": {"eV": 2.09, "percent_on_the_guest": 19}}, "+1": {"no_atom_moved_in_this_functional": true, "nearest_atoms_Å": {"Si": [2.1, 2.11, 2.14, 2.15]}, "guest_off_its_site_Å": 0.23, "largest_move_of_a_host_atom_Å": 0.35, "the_cell's_moment_μB": 1, "moment_on_the_guest_μB": 0.16, "highest_filled_orbital": {"eV": 1.24, "percent_on_the_guest": 35}, "lowest_empty_orbital": {"eV": 1.94, "percent_on_the_guest": 35}}, "0": {"is_settled": false, "no_atom_moved_in_this_functional": true, "nearest_atoms_Å": {"Si": [2.06, 2.06, 2.11, 2.13]}, "guest_off_its_site_Å": 0.3, "largest_move_of_a_host_atom_Å": 0.36, "the_cell's_moment_μB": 0, "highest_filled_orbital": {"eV": 1.46, "percent_on_the_guest": 33}, "lowest_empty_orbital": {"eV": 2.46, "percent_on_the_guest": 41}}, "-1": {"is_settled": false, "nearest_atoms_Å": {"Si": [2.04, 2.04, 2.06, 2.08]}, "guest_off_its_site_Å": 0.24, "largest_move_of_a_host_atom_Å": 0.3, "the_cell's_moment_μB": 1, "moment_on_the_guest_μB": 0.23, "highest_filled_orbital": {"eV": 1.91, "percent_on_the_guest": 41}, "lowest_empty_orbital": {"eV": 2.6, "percent_on_the_guest": 42}}}}, "HSE06": {"moments_and_shares": "Hirshfeld's and Voronoi's, in our DFT code", "nearest_atoms_of_the_replaced_atom_Å": {"Si": [1.89, 1.89, 1.89, 1.89]}, "by_charge": {"+2": {"nearest_atoms_Å": {"Si": [2.12, 2.12, 2.14, 2.6, 2.6, 2.6], "C": [2.14, 2.14, 2.14]}, "guest_off_its_site_Å": 1.32, "largest_move_of_a_host_atom_Å": 0.25, "the_cell's_moment_μB": 0, "highest_filled_orbital": {"eV": -0.3, "percent_on_the_guest": 2}, "lowest_empty_orbital": {"eV": 2.75, "percent_on_the_guest": 9}}, "+1": {"nearest_atoms_Å": {"Si": [2.1, 2.1, 2.16, 2.16]}, "guest_off_its_site_Å": 0.26, "largest_move_of_a_host_atom_Å": 0.37, "the_cell's_moment_μB": 1, "moment_on_the_guest_μB": 0.16, "highest_filled_orbital": {"eV": 1.35, "percent_on_the_guest": 20}, "lowest_empty_orbital": {"eV": 2.5, "percent_on_the_guest": 20}}, "0": {"nearest_atoms_Å": {"Si": [2.05, 2.05, 2.12, 2.13]}, "guest_off_its_site_Å": 0.31, "largest_move_of_a_host_atom_Å": 0.36, "the_cell's_moment_μB": 0, "highest_filled_orbital": {"eV": 1.53, "percent_on_the_guest": 19}, "lowest_empty_orbital": {"eV": 3.08, "percent_on_the_guest": 20}}, "-1": {"nearest_atoms_Å": {"Si": [2.05, 2.05, 2.06, 2.1]}, "guest_off_its_site_Å": 0.28, "largest_move_of_a_host_atom_Å": 0.31, "the_cell's_moment_μB": 1, "moment_on_the_guest_μB": 0.27, "highest_filled_orbital": {"eV": 2.08, "percent_on_the_guest": 23}, "lowest_empty_orbital": {"eV": 3.22, "percent_on_the_guest": 22}}, "-2": {"nearest_atoms_Å": {"Si": [2.02, 2.03, 2.03, 2.07]}, "guest_off_its_site_Å": 0.32, "largest_move_of_a_host_atom_Å": 0.24, "the_cell's_moment_μB": 0, "highest_filled_orbital": {"eV": 2.24, "percent_on_the_guest": 22}, "lowest_empty_orbital": {"eV": 3.54, "percent_on_the_guest": 1}}}}, "DD-RSH-CAM": {"moments_and_shares": "Hirshfeld's and Voronoi's, in our DFT code", "nearest_atoms_of_the_replaced_atom_Å": {"Si": [1.89, 1.89, 1.89, 1.89]}, "by_charge": {"+2": {"nearest_atoms_Å": {"Si": [2.12, 2.12, 2.13, 2.6, 2.6, 2.6], "C": [2.14, 2.15, 2.15]}, "guest_off_its_site_Å": 1.32, "largest_move_of_a_host_atom_Å": 0.24, "the_cell's_moment_μB": 0, "highest_filled_orbital": {"eV": -0.31, "percent_on_the_guest": 1}, "lowest_empty_orbital": {"eV": 2.99, "percent_on_the_guest": 8}}, "+1": {"nearest_atoms_Å": {"Si": [2.09, 2.09, 2.17, 2.18]}, "guest_off_its_site_Å": 0.35, "largest_move_of_a_host_atom_Å": 0.41, "the_cell's_moment_μB": 1, "moment_on_the_guest_μB": -0.14, "highest_filled_orbital": {"eV": 1.32, "percent_on_the_guest": 18}, "lowest_empty_orbital": {"eV": 2.82, "percent_on_the_guest": 17}}, "0": {"nearest_atoms_Å": {"Si": [2.04, 2.05, 2.12, 2.13]}, "guest_off_its_site_Å": 0.32, "largest_move_of_a_host_atom_Å": 0.36, "the_cell's_moment_μB": 0, "highest_filled_orbital": {"eV": 1.58, "percent_on_the_guest": 18}, "lowest_empty_orbital": {"eV": 3.4, "percent_on_the_guest": 19}}, "-1": {"nearest_atoms_Å": {"Si": [2.05, 2.05, 2.07, 2.1]}, "guest_off_its_site_Å": 0.29, "largest_move_of_a_host_atom_Å": 0.32, "the_cell's_moment_μB": 1, "moment_on_the_guest_μB": 0.41, "highest_filled_orbital": {"eV": 2.12, "percent_on_the_guest": 21}, "lowest_empty_orbital": {"eV": 3.6, "percent_on_the_guest": 20}}, "-2": {"nearest_atoms_Å": {"Si": [2.02, 2.02, 2.02, 2.08]}, "guest_off_its_site_Å": 0.34, "largest_move_of_a_host_atom_Å": 0.24, "the_cell's_moment_μB": 0, "highest_filled_orbital": {"eV": 2.28, "percent_on_the_guest": 20}, "lowest_empty_orbital": {"eV": 3.75, "percent_on_the_guest": 0}}}}}, "structure": {"host": {"relaxed_in": "r²SCAN", "relaxed_by": "our DFT code", "cell": {"a": 3.078, "c": 10.077}, "sites": [["Si", "2a", 0, 0, 0], ["Si", "2b", "1/3", "2/3", 0.2501], ["C", "2a", 0, 0, 0.1874], ["C", "2b", "1/3", "2/3", 0.4381]], "starting_structure": "a calculated one from the Alexandria database"}, "defect_in_r²SCAN": {"supercell_vectors_Å": [[0.0, 0.0, 10.077], [9.233, 5.331, 0.0], [0.0, 10.662, 0.0]], "the_16_nearest_atoms_from_the_guest_by_charge_Å": {"+2": [["Si", 0.59, -1.65, 1.17], ["Si", -1.13, 1.34, 1.17], ["Si", -1.12, -0.65, -1.68], ["C", 0.49, 0.28, -2.08], ["C", 0.49, 2.05, 0.43], ["C", 2.02, -0.61, 0.43], ["Si", 0.47, 2.09, -1.49], ["Si", 2.05, 1.18, 1.11], ["Si", 2.05, -0.64, -1.49], ["Si", -2.68, -1.55, 1.1], ["C", -2.64, 0.28, -2.1], ["C", 0.48, -3.32, 0.44], ["C", -2.64, 2.08, 0.44], ["C", -1.08, -2.43, -2.1], ["C", 0.48, -1.53, 3.0], ["C", -1.08, 1.18, 3.0]], "+1": [["Si", 0.03, 1.87, 0.95], ["Si", -0.03, -0.28, -2.09], ["Si", -1.63, -1.15, 0.78], ["Si", 1.64, -1.13, 0.82], ["C", 1.55, 0.7, -2.39], ["C", -1.55, 2.5, 0.14], ["C", -1.57, 0.71, -2.42], ["C", 1.58, 2.53, 0.14], ["C", -3.09, -0.17, 0.12], ["C", 3.09, -0.17, 0.13], ["C", 0.0, -2.06, -2.47], ["C", 0.0, 1.66, 2.77], ["C", 1.54, -2.86, 0.13], ["C", -1.55, -1.08, 2.66], ["Si", 0.0, -0.17, 3.26], ["C", -1.55, -2.89, 0.12]], "0, not settled": [["Si", 0.09, 1.78, 1.03], ["Si", -0.09, -0.42, -2.01], ["Si", -1.58, -1.21, 0.73], ["Si", 1.59, -1.13, 0.84], ["C", 1.51, 0.6, -2.34], ["C", -1.52, 2.41, 0.17], ["C", -1.58, 0.63, -2.43], ["C", 1.61, 2.5, 0.18], ["C", -3.09, -0.24, 0.14], ["C", 3.1, -0.24, 0.16], ["C", -1.52, -1.14, 2.64], ["C", 0.02, 1.62, 2.85], ["Si", 0.01, -0.23, 3.27], ["C", 1.54, -2.91, 0.16], ["C", 0.0, -2.18, -2.49], ["Si", -1.52, 2.38, -1.72]], "-1, not settled": [["Si", 0.18, 0.27, -2.01], ["Si", -1.63, -0.82, 0.91], ["Si", 1.76, -0.7, 0.81], ["Si", 0.16, 1.94, 0.72], ["C", 0.13, -1.6, -2.44], ["C", -1.46, -2.55, 0.12], ["C", 1.66, -2.48, 0.11], ["C", -3.05, 0.17, 0.12], ["C", -1.44, 1.1, -2.49], ["C", -1.42, 2.83, 0.1], ["Si", 0.11, 0.15, 3.2], ["C", -1.5, -0.76, 2.76], ["C", 1.7, -0.73, 2.68], ["C", 1.75, 1.12, -2.52], ["C", 3.26, 0.18, 0.11], ["C", 0.12, 1.96, 2.63]]}}}, "notes": {"on all the methods": ["Charges from +2 to −4 were calculated, in a supercell of 96 atoms whose images lie 10.1 Å apart. There, at one mean-value k-point, away from Γ, VASP relaxed 147 defect structures with PBEsol, and then, with r²SCAN, the best at each charge that the defect held. A relaxation stops, often at its first step in the second functional, once it is predicted to gain under 4 meV more in the first or 8 meV in the second (16 after its first step), and that gain is counted. One that runs out of steps may have up to 50 meV left. The size correction (after Kumagai and Oba) uses a static permittivity of 9.8 to 10.4 by axis. Of the structures in PBEsol, 52 began from random distortions on the reported site, at charges of +2, +1, 0, −1 and −2. Where PBEsol left other forms near the best there, the lowest few were relaxed in r²SCAN too. Last, four in PBEsol began from the best structure of a nearby charge. That stage found no clearly lower state that is counted. Since the first supercell's size can decide between close structures, one more of them, at a charge of +2, was relaxed in r²SCAN in a larger one too. No clearly lower state came of that. Each of two sites of C had its own search through the charges. The numbers here are for the site C1, on which the defect costs least in r²SCAN, to within 0.05 eV, at a charge of 0.", "The levels on the other site are only for information, and are from r²SCAN's energies in the first supercell, counted from HSE06's valence-band top. On C2 it costs 0.10 eV more in mid-gap, and has (+2/+1) at 1.73 eV; (+1/0) at 1.76 eV; (0/−1) at 2.81 eV.", "Only the nearest neighbours are listed, so longer bonds may be left out.", "An element's sites are numbered in the order in which the structure lists them.", "Every value leaves out spin–orbit coupling, which in r²SCAN hardly changes the host's gap.", "The host was relaxed with its symmetry kept. On a coarser k-mesh that both codes took, VASP's gap with the supercell's PAW files differs from our DFT code's in HSE06 by +0.004 eV (+0.1%), and in DD-RSH-CAM by +0.027 eV (+0.8%).", "DD-RSH-CAM's share of exact exchange comes from the electronic permittivity in r²SCAN, and wasn't made self-consistent. Fitted to the screening in the random-phase approximation on r²SCAN's bands, its inverse range is 1.45 Å⁻¹.", "The search can still miss a lower structure. In 91 settled defects of a random sample, twelve further random starting structures at each charge that they held lowered the least energy at some Fermi level by over 0.1 eV in 11, in r²SCAN's first supercell. The median of those falls was 0.4 eV (17% of the gap), and the largest 1.9 eV. Counting unstable charges too, 27 of 424 states fell by over 0.1 eV. This record's values include no such further random structures.", "To scale any error here, 0.1 eV is 3.2% of this crystal's gap in HSE06. The tests and other runs of ours that the methods' notes cite mostly used earlier builds of the programs."], "on r²SCAN": ["Aligned by the mean electrostatic potential, HSE06's valence-band top lies 0.48 eV below r²SCAN's, and its conduction-band bottom 0.05 eV above r²SCAN's, whose gap is 2.61 eV with the supercell's settings. Unless it is said below, a deep level stays put while those edges move, so its depth changes by that edge's shift.", "With r²SCAN, VASP also relaxed the states that are stable or nearly so in a larger supercell, of 184 atoms whose images lie 13.0 Å apart, and corrected them likewise. That changed their energies by −0.05 eV at +2, −0.05 eV at +1, −0.02 eV at 0, 0.00 eV at −1 and −0.05 eV at −2. The results include those changes, while the structures and the relaxation that follows a capture are the first cell's. Any other charge takes the change of the nearest one that was repeated. Counting from the valence-band top, the first cell alone gave (+2/+1) at 1.53 eV; (+1/0) at 2.00 eV; (0/−1) at 2.78 eV.", "At a charge of −1, with one unpaired electron and 43% of the atoms' spin on one Ni, it has 4 Si at 2.04 to 2.08 Å, where C had 4 Si at 1.89 Å. At a charge of 0, it has 4 Si at 2.06 to 2.13 Å, where C had 4 Si at 1.89 Å, and lies 0.3 Å off the site. At a charge of +1, with one unpaired electron and 60% of the atoms' spin on one Ni and two Si, it has 4 Si at 2.10 to 2.15 Å, where C had 4 Si at 1.89 Å. At a charge of +2, it has 3 Si at 2.11 Å and 3 C at 2.15 Å, where C had 4 Si at 1.89 Å (of which 1 Si is now 3.29 Å away), and lies 1.3 Å off the site.", "At a charge of +2 the defect can capture an electron from the conduction-band bottom, which frees 1.62 eV. The atoms then move, by 9.1 amu^½ Å in mass-weighted distance, and give 0.68 eV to phonons, so the emission peaks at 0.94 eV. Of that relaxation, 0.09 eV is the correction for the cell's size, mostly for the ions' polarisation beyond it. The motion and its forces are only those within the cell. By the forces that set off that motion, the phonons' mean energy is 46 meV. That makes the band 0.42 eV wide at half its height in the cold, and 0.49 eV at 300 K. The two states' parabolas cross 0.32 eV up, which is the classical barrier to capture without light. Any error in HSE06's gap passes into these energies. Stiff modes rule the phonons' mean energy, and far softer ones the atoms' motion, so that Huang–Rhys factor can't be trusted. This isn't the light of a transition within Ni's own d or f shells, which wasn't calculated. In our tests of an earlier version of this method in GaN, emission peaks were 0.15 to 0.9 eV too low, or 4 to 26% of its gap.", "Where Ni has a partly filled d or f shell, its levels are less sure, since r²SCAN misplaces such a shell. The spin isn't settled, since in the first supercell, with two unpaired electrons the charge of 0 lies only about 0.12 eV higher than with none; and with three unpaired electrons the charge of −1 lies only about 0.10 eV higher than with one.", "With the Fermi level at the valence-band top, the formation energy is 15.68 eV at a charge of −3 and 20.06 eV at −4. By these runs those charges are never stable, and in a larger cell the defect may not keep them.", "HSE06 often makes so wide a gap too narrow, by a few tenths of an eV or, in the widest, by over 2 eV, so levels may lie further from one edge or both than is given, and one just inside the true gap may be missed. The edges' error also passes into the formation energies of charged states, and of those with a shallow or localised carrier.", "The chemical potentials rest on energies at 0 K in r²SCAN, by our DFT code, of the elements, the host and any competing phases, each relaxed within its symmetry and searched for lower magnetic states in small cells. Those phases were picked from lists of known and predicted crystals by earlier calculations and learned potentials' estimates, so one may have been missed. Unmeasured cells that seem to be only the host with a little of the guest weren't counted.", "The formation energy depends only on the difference between the two chemical potentials, and other pairs may give the same."], "on HSE06": ["Our DFT code then relaxed the perfect cell and ten of the defect's structures in HSE06, on the same lattice. The perfect cell's atoms hardly moved. The valence-band top and the gap of 3.14 eV are HSE06's by our DFT code for the crystal's own cell, whose atoms were relaxed likewise, but on a k-mesh and with its symmetry kept. That hardly changed the gap.", "At each structure's end our DFT code searched for a lower electronic state, with the net spin free. The atoms were held in that search, so it can miss a state that is lower only once they have moved. For the states that count it found none more than 0.03 eV lower.", "With r²SCAN, VASP also relaxed the states that are stable or nearly so in a larger supercell, of 184 atoms whose images lie 13.0 Å apart, and corrected them likewise. That changed their energies by −0.05 eV at +2, −0.05 eV at +1, −0.02 eV at 0, 0.00 eV at −1 and −0.05 eV at −2. HSE06 wasn't run in that cell, and its energies at those charges are given the same changes. Any other charge takes the change of the nearest one that was repeated.", "As the Fermi level rises through the gap, the defect's charge goes from +2 to +1, then 0, then −1, then −2. (+2/+1) lies 1.66 eV above the valence-band top and 1.48 eV below the conduction-band bottom. (+1/0) lies 1.90 eV above the valence-band top and 1.24 eV below the conduction-band bottom. (0/−1) lies 2.73 eV above the valence-band top and 0.41 eV below the conduction-band bottom. (−1/−2) lies 3.12 eV above the valence-band top and 0.02 eV below the conduction-band bottom.", "Counting from the valence-band top, the study from r²SCAN's energies, in the same gap, has (+2/+1) at 1.52 eV; (+1/0) at 2.04 eV; (0/−1) at 2.80 eV.", "At a charge of −2, it has 4 Si at 2.02 to 2.07 Å, where C had 4 Si at 1.89 Å, and lies 0.3 Å off the site. At a charge of −1, with one unpaired electron and 38% of the atoms' spin on one Ni and one Si, it has 4 Si at 2.05 to 2.10 Å, where C had 4 Si at 1.89 Å, and lies 0.3 Å off the site. At a charge of 0, it has 4 Si at 2.05 to 2.13 Å, where C had 4 Si at 1.89 Å, and lies 0.3 Å off the site. At a charge of +1, with one unpaired electron and 46% of the atoms' spin on one Ni and two Si, it has 4 Si at 2.10 to 2.16 Å, where C had 4 Si at 1.89 Å, and lies 0.3 Å off the site. At a charge of +2, it has 3 Si at 2.13 Å and 3 C at 2.14 Å, where C had 4 Si at 1.89 Å (of which 1 Si is now 3.30 Å away), and lies 1.3 Å off the site.", "The defect's own relaxation in HSE06 gained 0.01 eV at +2, 0.02 eV at +1, 0.01 eV at 0, 0.03 eV at −1, 0.01 eV at −2, 0.01 eV at −3 and 0.18 eV at −4.", "At a charge of +1 the defect can capture a hole from the valence-band top, which frees 1.66 eV. The atoms then move, by 9.1 amu^½ Å in mass-weighted distance, and give 0.75 eV to phonons, so the emission peaks at 0.91 eV. Of that relaxation, 0.10 eV is the correction for the cell's size, mostly for the ions' polarisation beyond it. The motion and its forces are only those within the cell. Any error in HSE06's gap passes into these energies. So this capture's relaxation probably includes a step from one well to another, which one pair of parabolas doesn't describe, and no phonon energy, Huang–Rhys factor, barrier or width is given. This isn't the light of a transition within Ni's own d or f shells, which wasn't calculated. This hybrid's light, as it's calculated here, wasn't checked against measurement.", "Where Ni has a partly filled d or f shell, its levels are less sure, since its starting structures and spins come from semilocal functionals, and a hybrid too can misplace such a shell. That near the conduction-band bottom, and at so high a charge, (−1/−2) may not lie in the gap at all, given the error of the correction for the cell's size.", "HSE06 often makes so wide a gap too narrow, by a few tenths of an eV or, in the widest, by over 2 eV, so levels may lie further from one edge or both than is given, and one just inside the true gap may be missed."], "on DD-RSH-CAM": ["Our DFT code then relaxed the perfect cell and ten of the defect's structures in DD-RSH-CAM, on the same lattice. The perfect cell's atoms hardly moved. The valence-band top and the gap of 3.34 eV are DD-RSH-CAM's by our DFT code for the crystal's own cell, whose atoms were relaxed likewise, but on a k-mesh and with its symmetry kept. That hardly changed the gap. DD-RSH-CAM's share of exact exchange falls from 100% at short range to 15% at long range, which is the inverse of the crystal's electronic permittivity, and is half way between at 0.3 Å.", "At each structure's end our DFT code searched for a lower electronic state, with the net spin free. The atoms were held in that search, so it can miss a state that is lower only once they have moved. For the states that count it found none more than 0.03 eV lower.", "With r²SCAN, VASP also relaxed the states that are stable or nearly so in a larger supercell, of 184 atoms whose images lie 13.0 Å apart, and corrected them likewise. That changed their energies by −0.05 eV at +2, −0.05 eV at +1, −0.02 eV at 0, 0.00 eV at −1 and −0.05 eV at −2. DD-RSH-CAM wasn't run in that cell, and its energies at those charges are given the same changes. Any other charge takes the change of the nearest one that was repeated.", "As the Fermi level rises through the gap, the defect's charge goes from +2 to +1, then 0, then −1, then −2. (+2/+1) lies 1.73 eV above the valence-band top and 1.61 eV below the conduction-band bottom. (+1/0) lies 2.10 eV above the valence-band top and 1.24 eV below the conduction-band bottom. (0/−1) lies 2.89 eV above the valence-band top and 0.45 eV below the conduction-band bottom. (−1/−2) lies 3.28 eV above the valence-band top and 0.06 eV below the conduction-band bottom.", "Counting from the valence-band top, the study from r²SCAN's energies, in HSE06's gap of 3.1 eV, has (+2/+1) at 1.52 eV; (+1/0) at 2.04 eV; (0/−1) at 2.80 eV. That puts (+2/+1) 1.62 eV, (+1/0) 1.10 eV and (0/−1) 0.34 eV below HSE06's conduction-band bottom.", "At a charge of −2, it has 4 Si at 2.02 to 2.08 Å, where C had 4 Si at 1.89 Å, and lies 0.3 Å off the site. At a charge of −1, with one unpaired electron and 41% of the atoms' spin on one Ni, it has 4 Si at 2.05 to 2.10 Å, where C had 4 Si at 1.89 Å, and lies 0.3 Å off the site. At a charge of 0, it has 4 Si at 2.04 to 2.13 Å, where C had 4 Si at 1.89 Å, and lies 0.3 Å off the site. At a charge of +1, with one unpaired electron and 54% of the atoms' spin on four Si and one Ni, it has 4 Si at 2.09 to 2.18 Å, where C had 4 Si at 1.89 Å, and lies 0.3 Å off the site. At a charge of +2, it has 3 Si at 2.12 Å and 3 C at 2.14 Å, where C had 4 Si at 1.89 Å (of which 1 Si is now 3.30 Å away), and lies 1.3 Å off the site.", "The defect's own relaxation in DD-RSH-CAM gained 0.01 eV at +2, 0.04 eV at +1, 0.01 eV at 0, 0.03 eV at −1, 0.02 eV at −2, 0.04 eV at −3 and 0.01 eV at −4.", "At a charge of +1 the defect can capture a hole from the valence-band top, which frees 1.73 eV. The atoms then move, by 8.9 amu^½ Å in mass-weighted distance, and give 0.66 eV to phonons, so the emission peaks at 1.07 eV. Of that relaxation, 0.09 eV is the correction for the cell's size, mostly for the ions' polarisation beyond it. The motion and its forces are only those within the cell. Any error in DD-RSH-CAM's gap passes into these energies. So this capture's relaxation probably includes a step from one well to another, which one pair of parabolas doesn't describe, and no phonon energy, Huang–Rhys factor, barrier or width is given. This isn't the light of a transition within Ni's own d or f shells, which wasn't calculated. This hybrid's light, as it's calculated here, wasn't checked against measurement.", "Where Ni has a partly filled d or f shell, its levels are less sure, since its starting structures and spins come from semilocal functionals, and a hybrid too can misplace such a shell. That near the conduction-band bottom, and at so high a charge, (−1/−2) may not lie in the gap at all, given the error of the correction for the cell's size."]}, "run_times": ["HSE06 single point, with a search for lower states, in our DFT code (96 atoms): 147 s on 8 vCPUs (AMD EPYC).", "HSE06 relaxation, with a search for lower states, in our DFT code (96 atoms): 65 s on 8 vCPUs (AMD EPYC).", "HSE06 band edges of the host in our DFT code, 2 runs (8 atoms): 6 to 9 s each on 16 vCPUs (AMD EPYC).", "HSE06 relaxation of the host's own cell in our DFT code (8 atoms): 11 s on 8 vCPUs (AMD EPYC).", "HSE06 relaxation, with a search for lower states, in our DFT code, 10 runs (96 atoms): 13 to 28 s each on one H200.", "DD-RSH-CAM single point, with a search for lower states, in our DFT code (96 atoms): 237 s on 8 vCPUs (AMD EPYC).", "DD-RSH-CAM relaxation, with a search for lower states, in our DFT code (96 atoms): 75 s on 8 vCPUs (AMD EPYC).", "DD-RSH-CAM band edges of the host in our DFT code, 2 runs (8 atoms): 7 to 9 s each on 16 vCPUs (AMD EPYC).", "DD-RSH-CAM relaxation of the host's own cell in our DFT code (8 atoms): 19 s on 8 vCPUs (AMD EPYC).", "DD-RSH-CAM relaxation, with a search for lower states, in our DFT code, 10 runs (96 atoms): 22 to 45 s each on one H200.", "HSE06 single point, with a search for lower states, in our DFT code (96 atoms): 9 s on one H200.", "DD-RSH-CAM single point, with a search for lower states, in our DFT code (96 atoms): 11 s on one H200.", "HSE06 single point of a reference in our DFT code, 2 runs (1 to 4 atoms): 16 to 65 s each on 8 vCPUs (AMD EPYC).", "r²SCAN single point, with a search for lower states, in our DFT code, 5 runs (96 atoms): 35 to 87 s each on 8 vCPUs (AMD EPYC).", "r²SCAN single point of a reference in our DFT code, 2 runs (1 to 4 atoms): 4 s each on 8 vCPUs (AMD EPYC).", "G₀W₀ of the host in our DFT code (8 atoms): 8 s on 16 vCPUs (AMD EPYC).", "G₀W₀ of a doped supercell in our DFT code, 2 runs (96 atoms): 37 to 68 s each on 16 vCPUs (AMD EPYC, Intel Xeon)."]}